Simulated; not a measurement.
{"formula": "BaCrP2O7", "space_group": "P-1", "property": "orbital make-up of the electronic states", "method": {"name": "r²SCAN+U (U = 1 eV on Cr), with Löwdin's projections of the states", "program": "our DFT code", "known_error": "In our tests on eleven compounds of Cr to Ni, VASP's U, which acts on other orbitals than our DFT code's, gave the d states 1 to 9 points more of the valence edge, in one made the lowest empty state another band's, and moved the d states' centre up by up to 0.4 eV and the anion's p down by up to 0.6 in the five where those were compared, while another choice of orbitals often changes a share by 10 to 60% of itself."}, "notes": ["Our DFT code projects the states on free atoms' orbitals, made orthogonal by Löwdin's method, and our own script averages over energy, so counts and shares are approximate.", "A shell's centre is the mean energy of the middle 80% of its filled states, over all its element's atoms, and its marks are the means around their 10% and 90% points. Its count includes its share of the bonds, so a formally empty shell has one too.", "Energies are from the valence-band top, and states are counted down to −12 eV, or −17 for Ba 5p. A shell may have gaps between its marks, so its centre is a mean and needn't be a level. Weight in a distant band can pull a mark far out, and the centre too.", "The U lowers the filled states of the shell that it acts on and raises the empty ones, so these figures depend on its size.", "The shares of the highest filled and the lowest empty state are means over any states that are degenerate with them. Those within 0.3 eV can differ, since a flatter band nearby can outweigh that state.", "The rest of the states lies in shells that aren't named, such as most elements' outer s, or in no orbital, as between the atoms. Most metals' empty p shells aren't projected on, so their neighbours' counts and shares take in part of that weight.", "The empty d shell of Ba is projected on for the shares, and not for the counts.", "The d shell of Ba is wide enough to take in part of the neighbours' states, so its weight in the filled states can be too high.", "These states are calculated without spin–orbit coupling, which would split Ba 5p.", "The remaining notes are on the crystal's structure and ground state.", "In our tests on oxides, the gap in r²SCAN with a U missed measured ones by 0.5 eV on average, and was about as often too wide as too narrow.", "r²SCAN+U can choose the wrong magnetic order, or give one to a crystal that really has none."], "caution": "Some of these results are doubtful; see the notes after them.", "values": {"filled_shells": {"Ba 5p": {"electrons_per_atom": 6.0, "centre_eV": -12.32, "lower_mark_eV": -12.5, "upper_mark_eV": -10.8}, "Cr 3d": {"electrons_per_atom": 4.4, "centre_eV": -1.27, "lower_mark_eV": -5.4, "upper_mark_eV": -0.1}, "P 3p": {"electrons_per_atom": 1.1, "centre_eV": -7.25, "lower_mark_eV": -10.2, "upper_mark_eV": -4.5}, "O 2p": {"electrons_per_atom": 5.0, "centre_eV": -4.98, "lower_mark_eV": -8.3, "upper_mark_eV": -2.9}}, "shares_within_0.3_eV_of_the_valence_band_top_percent": {"Cr 3d": 80, "O 2p": 11, "P 3p": 1, "the rest": 8}, "shares_within_0.3_eV_of_the_conduction_band_bottom_percent": {"Cr 3d": 74, "O 2p": 12, "P 3p": 3, "Ba 5d": 1, "the rest": 10}, "shares_of_the_highest_filled_state_percent": {"Cr 3d": 79, "O 2p": 13, "P 3p": 1, "the rest": 7}, "shares_of_the_lowest_empty_state_percent": {"Cr 3d": 74, "O 2p": 11, "P 3p": 3, "Ba 5d": 1, "the rest": 11}}, "structure": {"cell": {"a": 5.367, "b": 7.341, "c": 7.6, "alpha": 76.59, "beta": 90.27, "gamma": 86.14}, "sites": [["Ba", "2i", 0.2226, 0.229, 0.4273], ["Cr", "2i", 0.2052, 0.3509, 0.8998], ["P", "2i", 0.2762, 0.8232, 0.9022], ["P", "2i", 0.2865, 0.7352, 0.2897], ["O", "2i", 0.0643, 0.6117, 0.3006], ["O", "2i", 0.0679, 0.6869, 0.907], ["O", "2i", 0.2345, -0.0002, 0.7591], ["O", "2i", 0.2645, 0.8818, 0.0956], ["O", "2i", 0.2749, 0.8469, 0.4333], ["O", "2i", 0.4675, 0.2806, 0.1014], ["O", "2i", 0.4665, 0.3833, 0.7031]], "relaxed_in": "r²SCAN+U (U = 1 eV on Cr)", "starting_structure": "a measured one from the Crystallography Open Database"}, "ground_state": {"method": "r²SCAN+U", "program": "our DFT code", "energy_above_hull_meV_per_atom": 1, "magnetic_order": "antiferromagnetic"}, "notes_on_the_results": {"notes": ["What a shell has below the lowest energy that is counted, as in the 2s bands of N, O and F, is left out, so its count can be short. That limit may run through a band here, so the marks and centres of P 3p may depend on it.", "The highest energy at which Ba 5p holds most of the states is −12.16 eV, and the next band begins 0.40 eV above that.", "The remaining notes are on the crystal's structure and ground state.", "The electrons with a U may settle in several states, and this is the lowest that a search found in this cell."]}, "run_times": {"this_property": ["Our DFT code, r²SCAN+U single point with density of states, 2 runs (44 atoms, 48 k-points, 384-point k-mesh for the density of states, spin-polarised): 3.2 min each on 16 vCPUs (AMD EPYC).", "Of these, the runs added for the analysis of the shells used 51 vCPU-minutes.", "Of these, the runs added for the analysis of the band edges used 51 vCPU-minutes."]}}